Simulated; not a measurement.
{"formula": "ZnInAsTe", "space_group": "R3m", "property": "relaxed structure and formation energy", "method": {"name": "r²SCAN+rVV10", "program": "dft", "known_error": "On compounds with a large volume per atom in our tests, it missed measured formation enthalpies by 0.06 eV per atom and volumes by 1.7% on average. Its competing phases and elements may have used any of our builds. Put on one zero, their energies agreed within 0.13 meV per atom in nine of ten, but about one magnetic run in fifty ended in another state."}, "notes": ["A learned potential took the relaxation's first steps, and DFT finished it. No distortion of lower symmetry was looked for, except any that an order of spins or orbitals brings, so the crystal may be unstable against one.", "The values with spin–orbit coupling rest on a further run, with no atom moved. All the others leave it out.", "The hull is built from a list of measured and predicted phases of these elements, in the same method. Most of those were relaxed by a learned potential and then loosely by DFT, which in a few left the potential's cell as it was.", "The formation energy is relative to hcp Zn, fcc In, grey As and trigonal Te.", "Our list of phases has no other structure of this formula, so none was compared.", "Without spin–orbit coupling, a narrow gap in r²SCAN+rVV10 of a compound of Sb, Te, Hg or Tl can be too wide as well as too narrow.", "With spin–orbit coupling a gap in r²SCAN+rVV10 is usually too narrow, so it needn't be nearer the real one than the gap without."], "caution": "Some of these results are doubtful; see the notes after them.", "structure": {"cell": {"a": 4.303, "c": 21.095}, "sites": [["Zn", "3a", 0, 0, 0], ["In", "3a", 0, 0, 0.4875], ["As", "3a", 0, 0, 0.1149], ["Te", "3a", 0, 0, 0.6227]], "relaxed_in": "r²SCAN+rVV10", "before_relaxation": {"source": "a calculated one, made by putting other elements into a structure from the Materials Project or the Crystallography Open Database and relaxing it with the learned potential PET-OMat", "space_group": "R3m", "cell": {"a": 4.377, "c": 21.468}, "sites": [["Zn", "3a", 0, 0, 0], ["In", "3a", 0, 0, 0.4876], ["As", "3a", 0, 0, 0.115], ["Te", "3a", 0, 0, 0.6226]]}}, "values": {"formation_energy_eV_per_atom": -0.437, "energy_above_hull_meV_per_atom": 10, "cohesive_energy_eV_per_atom": 2.91, "band_gap_eV": 0.66, "gap_is_direct": true, "least_direct_gap_eV": 0.66, "density_g_per_cm3": 5.64, "volume_Å3_per_atom": 28.18, "magnetic_order": "none", "formation_energy_with_spin_orbit_eV_per_atom": -0.433, "band_gap_with_spin_orbit_eV": 0.47, "least_direct_gap_with_spin_orbit_eV": 0.47, "dimensions_of_bonding": 3, "is_polar": true, "nearest_neighbours_Å": {"Zn–As": 2.42, "In–As": 2.62, "Zn–Te": 2.65}, "neighbours": {"Zn": "1 As at 2.42 Å and 3 Te at 2.65 Å [ZnAsTe₃ tetrahedron]", "In": "3 As at 2.62 Å and 1 Te at 2.85 Å [InAs₃Te tetrahedron]", "As": "1 Zn at 2.42 Å and 3 In at 2.62 Å", "Te": "3 Zn at 2.65 Å and 1 In at 2.85 Å"}, "lowest_mixture_of_other_formulas": [{"formula": "InAs", "space_group": "F-43m", "share_of_atoms": 0.5, "formation_energy_eV_per_atom": -0.36, "structure_is_from": "the Materials Project"}, {"formula": "ZnTe", "space_group": "F-43m", "share_of_atoms": 0.5, "formation_energy_eV_per_atom": -0.534, "structure_is_from": "the Materials Project"}], "energy_above_that_mixture_meV_per_atom": 10}, "notes_on_the_results": {"notes": ["With a gap as narrow as this crystal's, r²SCAN+rVV10 can put the wrong valley lowest, as it does in Ge.", "Through its 1 As and 3 Te, Zn shares corners with 6 Zn (Zn–Te–Zn 108°) and 6 In. Through its 3 As and 1 Te, In shares corners with 6 Zn and 6 In (In–As–In 110°).", "No moments survive from a start with parallel spins.", "The band gap is direct, at Γ."]}, "run_times": {"relaxation_and_ground_state": ["The learned potential PET-MAD, first guess at the structure, which DFT may not use (4 atoms): 15 s on 4 vCPUs (AMD EPYC).", "r²SCAN+rVV10 single point, 3 runs (4 atoms): from 6 s (108 k-points, spin-polarised) to 9 s (108 k-points) on 4 vCPUs, summing to 23 s.", "r²SCAN+rVV10 relaxation (4 atoms, 196 k-points, 5 steps): 8 s on 4 vCPUs (Intel Xeon 6975P-C).", "r²SCAN+rVV10 single point with band energies, 4 runs (4 atoms, 196 k-points): from 6 s (bands at 21 k-points) to 13 s (bands at 150 k-points) on 4 vCPUs (Intel Xeon), summing to 32 s.", "r²SCAN+rVV10+SOC single point with band energies, 2 runs (4 atoms, 108 k-points): 12 s (bands at 8 k-points) and 20 s (with a search for the band edges over many further k-points) on 4 vCPUs (Intel Xeon).", "Together these used 7.3 vCPU-minutes."]}}